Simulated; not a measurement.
{"formula": "Li4UO5", "space_group": "I4/m", "property": "point defect", "of": {"defect": "interstitial H"}, "method": {"name": "DD-RSH-CAM supercell at one k-point, with the atoms held where r²SCAN left them after a search in PBEsol, and corrected for its size", "program": "VASP 6.6.1, with our DFT code for the band gap and the permittivities, and pydefect 0.10.1 for the correction"}, "notes": ["Charges from +1 to −1 were calculated, in a supercell of 80 atoms whose images lie 9.5 Å apart. There, at one mean-value k-point, away from Γ, VASP relaxed 13 defect structures with PBEsol, and then, with r²SCAN, the best at each charge that the defect held. A relaxation stops, often at its first step in the second functional, once it is predicted to gain under 4 meV more in the first or 8 meV in the second, and that gain is counted. One that runs out of steps may have up to 50 meV left. The size correction (after Kumagai and Oba) uses a static permittivity of 13 to 22 by axis.", "Only its likeliest places were calculated, so a lower one may have been missed. Only the nearest neighbours are listed, so longer bonds may be left out.", "The remaining notes are on the crystal's structure and ground state.", "Where empty 5f levels set the gap, that in r²SCAN can be far narrower than a hybrid functional's, and we haven't tested it against measurement.", "With spin–orbit coupling a gap in r²SCAN is usually too narrow, so it needn't be nearer the real one than the gap without."], "caution": "Some of these results are doubtful; see the notes after them.", "structure": {"cell": {"a": 6.689, "c": 4.44}, "sites": [["Li", "8h", 0.1854, 0.4191, 0], ["U", "2a", 0, 0, 0], ["O", "2b", 0, 0, 0.5], ["O", "8h", 0.0868, 0.7112, 0]], "relaxed_in": "r²SCAN", "starting_structure": "a calculated one from the Materials Project"}, "values": {"host_band_gap_eV": 5.81, "stable_charges": [1, 0], "transition_levels": [{"charges": "+1/0", "above_valence_band_eV": 2.95, "below_conduction_band_eV": 2.86}]}, "ground_state": {"method": "r²SCAN", "program": "our DFT code", "energy_above_hull_meV_per_atom": 0, "magnetic_order": "none"}, "notes_on_the_results": {"notes": ["VASP then ran DD-RSH-CAM on three of the defect's structures and on the perfect cell, with the atoms held. Those are the states that were stable in r²SCAN or might become so, and the hybrid hasn't tested any other charge. The valence-band top is the perfect cell's highest level, moved by r²SCAN's step from its k-point to the true top, and the gap of 5.8 eV is DD-RSH-CAM's by our DFT code. These values leave out spin–orbit coupling, which narrows the ground state's gap by 0.42 eV. DD-RSH-CAM's share of exact exchange falls from 100% at short range to 25% at long range, which is the inverse of the crystal's electronic permittivity, and is half way between at 0.3 Å. Where a band edge is made of f levels, DD-RSH-CAM's gap can be far too wide. In our tests of CeO₂ and ThO₂, whose f shells are empty, it is 5.0 and 7.3 eV, where HSE06 gives 3.6 and 6.1.", "As the Fermi level rises through the gap, the defect's charge goes from +1 to 0. (+1/0) lies 2.95 eV above the valence-band top and 2.86 eV below the conduction-band bottom. No negative state was found to be stable in the gap.", "Counting from the valence-band top, the study from r²SCAN's energies, in HSE06's gap of 4.0 eV, has (+1/0) at 2.62 eV. That puts (+1/0) 1.42 eV below HSE06's conduction-band bottom.", "At a charge of +1, it has 1 O at 0.97 Å. At a charge of 0, with one unpaired electron and 87% of the atoms' spin on one U, it has 1 O at 0.97 Å.", "At a charge of 0, DD-RSH-CAM leaves a force of 0.9 eV/Å, net of any in the perfect cell, on an atom, so that state might gain up to some tenths of an eV by relaxing.", "Much of the conduction-band bottom lies on U, whose 5f levels r²SCAN misplaces, so the defect's levels are less sure than usual.", "The remaining notes are on the crystal's structure and ground state.", "Learned potentials relaxed some other structures of this formula and put them higher, and DFT didn't calculate them, so one may still be lower."], "on_the_method": {"known_error": "This sort of defect wasn't checked systematically, but donors' levels deeper than 0.1 eV were 0.4 eV from measured ones on average, and anion vacancies' 0.2 eV."}}, "run_times": {"this_property": ["Our DFT code, r²SCAN DFPT permittivity and Born charges with their ground state (10 atoms, 160 k-points, 640-point k-mesh for the field's response in a reduced basis, 1,024-point k-mesh for the sum of the electric susceptibility): 3.9 min on 4 vCPUs (Intel Xeon 6975P-C).", "Our DFT code, RPA@r²SCAN dielectric matrix at one q-point with its ground state (10 atoms, 2×2×2 k-mesh, 892 empty bands, 150 eV screening cutoff): 14 s on 4 vCPUs (Intel Xeon).", "Our DFT code, DD-RSH-CAM single point (10 atoms, 5×5×5 k-mesh): 42 s on 16 vCPUs (Intel Xeon).", "Our DFT code, DD-RSH-CAM's screened stand-in single point with band energies (10 atoms, 5×5×5 k-mesh, bands at 5 k-points): 95 s on 16 vCPUs (Intel Xeon).", "Our DFT code, r²SCAN single point (10 atoms, 96 k-points): 4 s on 4 vCPUs (AMD EPYC).", "Our DFT code, HSE06 single point with band energies (10 atoms, 5×5×5 k-mesh, bands at 5 k-points): 42 s on 16 vCPUs (AMD EPYC).", "Our DFT code, r²SCAN single point with band energies (10 atoms, 7×7×7 k-mesh, bands at 4 k-points): 9 s on 4 vCPUs (AMD EPYC).", "Our DFT code, r²SCAN DFPT Γ-point phonons, permittivity and Born charges with their ground state (10 atoms, 160 k-points, 640-point k-mesh for the field's response in a reduced basis, 1,024-point k-mesh for the sum of the electric susceptibility): 1.9 min on 16 vCPUs (AMD EPYC).", "pydefect, finite-size charge corrections, 15 runs: 2 to 3 s each on 4 vCPUs, summing to 31 s.", "Its runs, timed or not, include those on the perfect crystal, and the semilocal search for the defect's structures."]}}